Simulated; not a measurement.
{"formula": "Co2Pd8Pt", "space_group": "C2/m", "property": "magnetocrystalline anisotropy and orbital moments", "method": {"name": "r²SCAN with spin–orbit coupling, in the projected form, by second variation, summed by tetrahedra", "program": "dft", "known_error": "On 20 ferromagnetic metals in our tests, given their measured structures and orders, it had the measured easy direction for 16 and the anisotropy constant within a factor of two for 10, but another order can reverse its sign. r²SCAN has no unique form for spins that can tilt. On 60 random magnets with small cells, in the DFT code but with smearing, older PAW data and coarser k-meshes, the spin–orbit part in its multicollinear form, which we trust less, differed from the projected form's by a median of 21%, and had the other sign for 6. In the projected form, second variation came within 10% of self-consistent runs for 56 of the 58 of those that had both."}, "notes": ["These values belong to the calculated collinear order, which may well not be the real one, and another order would have others.", "The anisotropy field is 2K/M, the magnetic hardness is √(K/μ₀M²), and the bound on the energy product is for a coercivity as large as that field.", "With so heavy an element, second variation can be a third off a self-consistent result.", "The anisotropy is for 0 K, and includes the dipolar energy. We haven't tested the orbital moments against measurements.", "An element's sites are numbered as they come in the structure.", "The remaining notes are on the crystal's structure and ground state.", "r²SCAN puts the magnetic metals Cr, Fe and Co too low in energy beside many of their compounds, so one that has been made can seem unstable, most of all where that element is among its competing phases.", "r²SCAN can give a metal moments that are too large, or that the real one lacks, and can choose the wrong order."], "caution": "The crystal's structure or ground state is in some doubt; see the notes after the results.", "structure": {"cell": {"a": 13.954, "b": 3.872, "c": 6.091, "beta": 105.15}, "sites": [["Co", "4i", 0.2731, 0, 0.3649], ["Pd", "4i", 0.098, 0, 0.4595], ["Pd", "4i", 0.1825, 0, 0.9151], ["Pd", "4i", 0.3567, 0, 0.8015], ["Pd", "4i", 0.4517, 0, 0.2726], ["Pt", "2a", 0, 0, 0]], "relaxed_in": "r²SCAN", "starting_structure": "a calculated one from the Alexandria database"}, "values": {"anisotropy_constant_MJ_per_m3": 0.39, "anisotropy_energy_meV_per_magnetic_atom": 0.2, "easy_axis": "[0.31 0 1]", "hard_axis": "[−0.78 0 1]", "direction_is_clear_of_the_k_point_error": true, "anisotropy_field_T": 1.9, "magnetic_hardness_parameter": 1.36, "bound_on_the_energy_product_kJ_per_m3": 53, "spin_magnetisation_T": 0.52, "orbital_moments_μB": {"spins along [0.31 0 1]": {"Co": 0.096, "Pd1": 0.03, "Pd2": 0.033, "Pd3": 0.025, "Pd4": 0.017, "Pt": 0.096}, "spins along b": {"Co": 0.085, "Pd1": 0.021, "Pd2": 0.02, "Pd3": 0.026, "Pd4": 0.021, "Pt": 0.136}}}, "ground_state": {"method": "r²SCAN", "program": "dft", "energy_above_hull_meV_per_atom": 26, "magnetic_order": "ferromagnetic", "kind_of_order_is_decided_in_this_method": false}, "notes_on_the_results": {"notes": ["Spin–orbit coupling is added to the collinear state by second variation. In r²SCAN the spin moments within atomic spheres are Co 2.34, Pd1 0.31, Pd2 0.34, Pd3 0.31, Pd4 0.24, Pt 0.27 μB. The magnetic atoms are taken to be those of Co.", "The easiest direction is [0.31 0 1]. Spins along b cost 0.195 meV per magnetic atom more, and along [−0.78 0 1], the hardest, 0.656. The barrier between the first two is K = 0.394 MJ/m³, to within about 0.046 from the k-points and how they are summed.", "In meV per magnetic atom, the energy along b less that along [0.31 0 1] is made of +0.236 from spin–orbit coupling in second variation with smearing, −0.021 from removing the smearing and −0.019 from the dipolar fields between the atoms (without a sample's shape). Half the change in each element's spin–orbit energy is Co +0.088, Pd +0.419, Pt −0.204. That splits what two elements cause together equally between them, and would add up to the first part if second order were exact.", "Orbital moments are means over a site's atoms, projected on orthogonalised (Löwdin) atomic orbitals, in second variation, and positive where parallel to the atom's spin.", "The dipolar part is summed over the spin density of the run without spin–orbit coupling. It leaves out each atom's field on itself, taking an atom to be all the points that lie nearest to it.", "In its projected form, r²SCAN sees the spin density only along the direction that is being tested, so a tilt of the spins away from that direction has no exchange field.", "The finest k-mesh has 7,290 points. The directions' energies are summed on it by tetrahedra, which have no smearing but converge more slowly with the k-mesh. The density, the spin and orbital moments and the elements' shares have a Gaussian smearing of 0.1 eV. The PAW data and the cutoff, of 627 eV, are the defaults of the DFT code.", "The remaining notes are on the crystal's structure and ground state.", "The magnetic order is undecided, since the lowest states are too close to rank with confidence."]}, "run_times": {"this_property": ["r²SCAN single point (11 atoms, 270 k-points, spin-polarised): 97 s on 8 vCPUs (Intel Xeon).", "NumPy and SciPy, dipolar sum over the spin density: 4 s on 8 vCPUs (Intel Xeon).", "r²SCAN single point with force-theorem magnetic anisotropy, continued from the converged state, 2 runs (11 atoms, 270 k-points, spin-polarised): 6.6 min (2,160-point k-mesh for the non-self-consistent bands) and 18 min (7,290-point k-mesh for the non-self-consistent bands) on 8 vCPUs (Intel Xeon).", "Together these used 3.5 vCPU-hours."]}}